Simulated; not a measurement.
{"formula": "Sn3GeO8", "space_group": "Immm", "property": "a calculation that gave no result", "of": {"calculation": "a search for hops corrected by DFT", "settings": {"ion": "Sn", "by": "vacancy", "directions": 1}}, "method": {"name": "a search for hops corrected by DFT, for the crystal as relaxed in r²SCAN", "program": "UPET 0.3.1, and the DFT code"}, "notes": ["The remaining notes are on the crystal's structure and ground state.", "The gap of an oxide of Zn, Cd, In or tetravalent Sn in r²SCAN is often half the real one."], "structure": {"cell": {"a": 6.239, "b": 6.609, "c": 6.627}, "sites": [["Sn", "2a", 0, 0, 0], ["Sn", "4f", 0.2494, 0.5, 0], ["Ge", "2b", 0, 0.5, 0.5], ["O", "4g", 0, 0.3028, 0], ["O", "4h", 0, 0.2028, 0.5], ["O", "8m", 0.2675, 0, 0.1874]], "relaxed_in": "r²SCAN", "starting_structure": "an ordered model of a disordered alloy, made by putting other elements into a structure from the Materials Project or the Crystallography Open Database and relaxing it with the learned potential PET-OMat"}, "ground_state": {"method": "r²SCAN", "program": "dft", "energy_above_hull_meV_per_atom": 35, "magnetic_order": "none"}, "notes_on_the_results": {"notes": ["No barrier is given for Sn by vacancies, since DFT didn't settle the saddle in 10 steps from the learned potential's structure. The search ran in the learned potential PET-MAD, in a supercell of 48 atoms that repeats every 9.1 Å, with the crystal's lattice held. The vacancy is made by removing Sn⁴⁺, against a uniform background charge. A real vacancy may take a lower charge than that. As the potential relaxes it in this supercell, without DFT, the vacancy can rest in several forms. The lowest turned up only along one of the paths, and is at Sn2. Another, which is 0.42 eV higher, is at Sn2. Another, which is 0.72 eV higher, is at Sn1. In r²SCAN, Sn2 is the lowest, and the form that turned up along a path is as low and Sn1 is 0.33 eV higher. As DFT relaxed the form that turned up along a path, an atom moved 0.8 Å, so its energy may be another form's. Energies are counted from the vacancy's lowest form, and the potential's values, in the same supercell, are in brackets. Those come from structures that the potential relaxed and DFT didn't. The vacancy's hops calculated in r²SCAN are one from Sn2 to Sn2, of 4.68 Å along ⟨011⟩, with its saddle at 2.58 eV (2.03); one from Sn2 to Sn1, of 3.65 Å along ⟨120⟩, at 5.43 eV (2.16). DFT's steps broke off before they had settled the saddle at 5.43 eV, so that energy is only the last step's, and is no result. The potential's own energies, on structures that it relaxed and DFT didn't, give 2.03 eV in this supercell. Taken as they stand, DFT's give a path in the bc plane at 2.58 eV. That figure comes from a run that broke down, so it is no result. The potential's own figures are also in doubt, since the vacancy's forms shift against each other by 1.14 eV between supercells of 48 and 288 atoms. Within one search, any second potential only recalculates the energies, with no atom moved, and its figures aren't given here."]}, "run_times": {"this_calculation": ["The learned potential PET-MAD, relaxations and nudged elastic bands for a vacancy's hops (47 atoms, at least 5 paths, minima and saddles relaxed again with 287 atoms): 19 min on 16 vCPUs (AMD EPYC).", "The learned potential PET-MAD, finite-difference Hessian to precondition DFT's steps, 5 runs (47 atoms): 47 to 50 s each on 4 vCPUs (AMD EPYC), summing to 4.0 min.", "r²SCAN single point, 40 runs (47 atoms, 1 k-point, charged cell): 8 to 15 s each on 4 vCPUs, summing to 6.7 min.", "Together these used 5.8 vCPU-hours."]}}